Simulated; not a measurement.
{"formula": "MgSnO3", "space_group": "R3c", "property": "Seebeck coefficient against doping and temperature", "of": {"carriers": "holes"}, "method": {"name": "Boltzmann equation at a constant relaxation time, on HSE06's bands with spin–orbit coupling, as our own script fitted them to its levels and r²SCAN's", "program": "The DFT code and BoltzTraP2 26.3.1"}, "notes": ["BoltzTraP2 interpolated the bands from 131 k-points that symmetry leaves distinct, and misses further points near the edges by about 2 meV.", "Each mass is that of one parabolic band with as many holes and the same conductivity or Seebeck coefficient.", "The values without an axis are for grains of all orientations side by side.", "While one sign of carrier conducts, the coefficient depends on how the relaxation time changes with energy, and not on its length. The second set of values has scattering in proportion to the density of states, which in doped crystals missed measurements by more, nearly always falling short, and sometimes had the wrong sign.", "Doping only moves the Fermi level in the static crystal's bands, which is crude at 10²¹ per cm³. Phonon drag and polarons are left out, and whether the crystal can be so doped or so heated isn't calculated.", "The remaining notes are on the crystal's structure and ground state.", "The gap in r²SCAN is typically 20 to 30% too narrow, by our tests."], "caution": "Some of these results are doubtful; see the notes after them.", "structure": {"cell": {"a": 5.238, "c": 14.04}, "sites": [["Mg", "6a", 0, 0, 0], ["Sn", "6a", 0, 0, 0.2091], ["O", "18b", 0.0355, 0.3635, 0.2741]], "relaxed_in": "r²SCAN", "starting_structure": "a calculated one from the Alexandria database"}, "values": {"net_doping_per_cm3": [1e+18, 1e+19, 1e+20, 1e+21], "seebeck_coefficient_microvolt_per_K": {"300 K": [755, 557, 360, 174], "600 K": [844, 645, 447, 253], "900 K": [889, 690, 492, 295]}, "seebeck_coefficient_with_scattering_by_density_of_states_microvolt_per_K": {"300 K": [691, 492, 296, 114], "600 K": [786, 588, 390, 198], "900 K": [842, 644, 446, 251]}, "seebeck_coefficient_by_axis_microvolt_per_K": {"a": {"300 K": [744, 546, 349, 162], "600 K": [832, 634, 436, 242], "900 K": [882, 684, 486, 289]}, "c": {"300 K": [776, 578, 381, 195], "600 K": [861, 663, 465, 269], "900 K": [898, 699, 501, 303]}}, "conductivity_over_relaxation_time_1e18_per_ohm_m_s": {"300 K": [0.01, 0.1, 1.0, 9.2], "600 K": [0.0069, 0.069, 0.68, 6.4], "900 K": [0.0051, 0.051, 0.51, 4.9]}, "conductivity_over_relaxation_time_by_axis_1e18_per_ohm_m_s": {"a": {"300 K": [0.01, 0.1, 1.0, 8.8], "600 K": [0.0062, 0.062, 0.62, 5.7], "900 K": [0.0044, 0.044, 0.44, 4.2]}, "c": {"300 K": [0.01, 0.1, 1.0, 10], "600 K": [0.0082, 0.082, 0.81, 7.9], "900 K": [0.0065, 0.065, 0.65, 6.3]}}, "fermi_level_below_the_valence_band_top_eV": {"300 K": [-0.17, -0.11, -0.05, 0.02], "600 K": [-0.4, -0.28, -0.16, -0.03], "900 K": [-0.65, -0.47, -0.29, -0.11]}, "conductivity_mass_in_electron_masses": {"300 K": [2.7, 2.7, 2.8, 3.1], "600 K": [4.1, 4.1, 4.1, 4.4], "900 K": [5.5, 5.5, 5.5, 5.7]}, "seebeck_mass_in_electron_masses": {"300 K": [7.6, 7.6, 7.6, 7.6], "600 K": [7.5, 7.5, 7.5, 7.5], "900 K": [7.1, 7.1, 7.1, 7.0]}, "highest_power_factor_over_relaxation_time_1e10_W_per_m_K2_s": {"300 K": 28, "600 K": 41, "900 K": 43}, "doping_at_that_power_factor_per_cm3": {"300 K": 1e+21, "600 K": 1e+21, "900 K": 1e+21}, "seebeck_coefficient_at_that_power_factor_microvolt_per_K": {"300 K": 174, "600 K": 253, "900 K": 295}, "gap_of_these_bands_eV": 4.14}, "ground_state": {"method": "r²SCAN", "program": "dft", "energy_above_hull_meV_per_atom": 6, "magnetic_order": "none"}, "notes_on_the_results": {"notes": ["The bands are r²SCAN's, corrected by a fit to HSE06's own levels at 44 k-points. Near the edges the fit misses a point that is left out of it by about 5 meV, on average.", "The bands have a gap of 4.14 eV, against a gap of 3.19 eV in r²SCAN with spin–orbit coupling.", "Within 0.3 eV of their top, the valence bands have maxima at a point near k = (0.18, 0.17, 0.01) (6 valleys), at the zone-boundary point k = (0, 0.5, 1) (3 valleys, 0.08 eV lower), at the zone-boundary point k = (0, 0.5, 1) (3 valleys, 0.23 eV lower), at the zone-boundary point k = (0, 0, 1.5) (one valley, 0.25 eV lower) and further off at other points. Here k is in the reciprocal axes of the conventional cell. Valleys with a barrier of under 15 meV between them count as one.", "The highest power factor is sought among the dopings of 10¹⁷ to 10²¹ per cm³ that give the coefficient the carriers' own sign, and leave the Fermi level within 0.5 eV of the gap. At 300, 600 and 900 K it is still rising at one of those limits."], "on_the_method": {"known_error": "In our only tests with gaps over 1 eV in r²SCAN, on three oxides and TiCoSb, whose gaps reach 2.2 eV, it fell short of all 14 measured coefficients, typically by a third."}}, "run_times": {"this_property": ["r²SCAN+SOC single point with band energies, 3 runs (10 atoms, 108 k-points): from 9 s (bands at 22 k-points) to 24 s (bands at 110 k-points) on 16 vCPUs (AMD EPYC), summing to 46 s.", "r²SCAN+SOC single point with band energies, 2 runs (10 atoms, 108 k-points): 16 s (bands at 4 k-points) and 22 s (bands at 10 k-points) on 4 vCPUs (AMD EPYC).", "Gaussian-process model of a hybrid's correction to the bands, 3 runs: 1 to 3 s each on 4 vCPUs (Intel Xeon), summing to 7 s.", "HSE06+SOC single point with band energies, 2 runs (10 atoms, 50 k-points, light settings): 96 s (bands at 15 k-points) and 1.8 min (bands at 19 k-points) on 16 vCPUs (AMD EPYC).", "BoltzTraP2, band interpolation and Boltzmann transport (10 atoms, 20 bands, 131 irreducible k-points): 14 s on 4 vCPUs (Intel Xeon).", "BoltzTraP2, band interpolation and search for valleys (10 atoms, 20 bands, 131 irreducible k-points): 5 s on 4 vCPUs (Intel Xeon).", "Together these used 71 vCPU-minutes."]}}